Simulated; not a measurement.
{"formula": "Cs4MnSb2Br12", "space_group": "R-3m", "property": "magnetic ground state among collinear orders", "method": {"name": "r²SCAN+U+rVV10 (U = 1.7 eV on Mn)", "program": "dft", "known_error": "On oxides and halides with a U in our tests, it told rightly whether a magnet has a net moment or is an antiferromagnet in 158 of 184, missed measured ordered moments by 0.3 μB on average, and gave an order to 10 of 11 that really have none. Its competing phases and elements may have used any of our builds. Put on one zero, their energies agreed within 0.13 meV per atom in nine of ten, but about one magnetic run in fifty ended in another state."}, "notes": ["The moments are spins alone, and a site's is that within a sphere whose radius is about 0.4 of its atom's shortest bond.", "The values with spin–orbit coupling rest on a further run, with no atom moved and the spins started along c. All the others leave it out.", "In our tests on five chlorides and bromides, the gap in r²SCAN with a U was up to 1.5 eV too narrow.", "The nearest spins form triangles, whose three spins can't all be opposed. So a non-collinear order, which this search leaves out, may be lower."], "caution": "Some of these results are doubtful; see the notes after them.", "values": {"magnetic_order": "antiferromagnetic", "kind_of_order_is_decided_in_this_method": true, "net_moment_μB_per_formula_unit": 0.0, "site_moments_μB": {"Mn": [4.51, -4.51]}, "with_spin_orbit": {"sizes_of_spin_moments_μB": {"Mn": 4.51}}, "without_it_on_the_same_k_points": {"sizes_of_spin_moments_μB": {"Mn": 4.51}}, "list_of_orders": [{"order": "the ground state's order (spins opposed in 2/3 of the Mn–Mn pairs at 7.79 Å and 1/3 at 13.51 Å)", "energy_meV_per_magnetic_atom": -1.1}, {"order": "spins opposed in 2/3 of the Mn–Mn pairs at 7.79 Å and 2/3 at 13.51 Å", "energy_meV_per_magnetic_atom": -0.8}, {"order": "spins opposed in none of the Mn–Mn pairs at 7.79 Å and all at 13.51 Å", "energy_meV_per_magnetic_atom": -0.3}, {"order": "parallel spins", "energy_meV_per_magnetic_atom": 0}]}, "structure": {"cell": {"a": 7.791, "c": 38.227}, "sites": [["Cs", "6c", 0, 0, 0.1233], ["Cs", "6c", 0, 0, 0.3738], ["Mn", "3a", 0, 0, 0], ["Sb", "6c", 0, 0, 0.2449], ["Br", "18h", 0.1606, 0.8394, 0.9597], ["Br", "18h", 0.1648, 0.8352, 0.2071]], "relaxed_in": "r²SCAN+U+rVV10 (U = 1.7 eV on Mn)", "starting_structure": "a guess, made by putting other elements into another crystal's structure, and relaxing or resizing it with learned potentials"}, "ground_state": {"method": "r²SCAN+U+rVV10", "program": "dft", "energy_above_hull_meV_per_atom": 5}, "notes_on_the_results": {"notes": ["By their coarse meshes of k-points, the list's energies can be several meV off.", "Spins are opposed in 2/3 of the Mn–Mn pairs at 7.79 Å. The spins form alternating (101) layers, 6.6 Å apart. With its spins parallel, the net moment is 5.00 μB per formula unit, which counts the spin outside the spheres too. The spins lie 7.8 Å or more apart and hardly couple, so they would be paramagnetic at all but the lowest temperatures.", "This is the lowest state found from four collinear starts. The list's distances and energies, per Mn, are from rougher runs with fewer k-points, on the structure relaxed from parallel spins. With the full k-points, and relaxed only where that promised a gain, this state lies 1.0 meV per Mn below parallel spins. Relaxing this order promised next to no gain, so its structure is the one to which the parallel start relaxed."]}}